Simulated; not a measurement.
{"formula": "CuCd2GaSe4", "space_group": "I-42m", "property": "surface energy and band edges", "of": {"face": "(1 0 1)", "termination": "half a plane of Cu, with Se at 0.73 Å beneath it as cut"}, "method": {"name": "r²SCAN+rVV10 on a slab, with HSE06 for the band edges that are marked so", "program": "dft", "known_error": "In our tests on ten faces, ionisation energies were on average 0.4 eV off in HSE06 and 0.8 in r²SCAN, and up to 1.1 and 1.7 too low (MgO), and seven faces' affinities 0.3 and 0.4 eV off on average, and up to 0.9 and 1.2; the surface energy is untested."}, "notes": ["The cut leaves half of one plane on each side, and a face that ends in a whole plane can have very different values.", "The cut breaks 5.2 Cd–Se (2.63 Å) and 5.2 Cu–Se (2.43 Å) bonds per nm², for the two new faces together.", "The slab is bare and stoichiometric. A learned potential (PET-OMat) chose its cut and starting positions, from which r²SCAN+rVV10 relaxed it, with its middle held. A reconstruction may have been missed.", "The remaining notes are on the crystal's structure and ground state.", "r²SCAN+rVV10 puts Cu's and Ag's filled d levels too high, so such a compound's gap is typically 0.6 to 1.1 eV too narrow, and can close."], "caution": "Some of these results are doubtful; see the notes after them.", "structure": {"cell": {"a": 5.802, "c": 11.782}, "sites": [["Cu", "2a", 0, 0, 0], ["Cd", "4d", 0, 0.5, 0.25], ["Ga", "2b", 0, 0, 0.5], ["Se", "8i", 0.2499, 0.2499, 0.3895]], "relaxed_in": "r²SCAN+rVV10", "starting_structure": "a calculated one from the Materials Project", "slab": {"atoms": 64, "thickness_A": 20.8, "surface_cell": {"a": 5.8, "b": 13.13, "gamma": 90.0}}}, "values": {"surface_energy_J_per_m2": 0.56, "ionisation_energy_eV": 5.31, "electron_affinity_eV": 4.75, "ionisation_energy_hse06_eV": 5.84, "electron_affinity_hse06_eV": 4.48, "gap_at_face_eV": 0.56, "tensile_surface_stress_averaged_over_directions_N_per_m": 0.0, "outer_atoms_move_out_from_slab_middle_A": {"Cu": -1.12}}, "ground_state": {"method": "r²SCAN+rVV10", "program": "dft", "energy_above_hull_meV_per_atom": 21, "magnetic_order": "none"}, "notes_on_the_results": {"notes": ["Relaxing moves Cu atoms by up to 1.2 Å, so the values are of a face that has rearranged, and may no longer end as it was cut."]}, "run_times": {"this_property": ["The learned potential PET-OMat, first guess at the structure, which DFT may not use (8 atoms): 14 s on 4 vCPUs (AMD EPYC).", "The learned potential PET-OMat, screening and relaxations of candidate slabs, 3 runs (at most 128 atoms): from 33 s (1 face) to 3.0 min (13 faces) on 16 vCPUs, summing to 4.5 min.", "r²SCAN+rVV10 single point, 8 runs (cell with vacuum): from 23 s (24 atoms, 16 k-points) to 2.2 min (64 atoms, 15 k-points) on 16 vCPUs (AMD EPYC), summing to 6.7 min.", "r²SCAN+rVV10 single point, 5 runs: from 27 s (24 atoms, 9 k-points, cell with vacuum) to 1.7 min (16 atoms, 105 k-points) on 4 vCPUs (AMD EPYC), summing to 4.2 min.", "r²SCAN+rVV10 relaxation in a fixed cell, 6 runs (cell with vacuum): from 31 s (32 atoms, 16 k-points, 3 steps) to 3.0 min (64 atoms, 8 k-points, 5 steps) on 16 vCPUs (AMD EPYC), summing to 7.8 min.", "r²SCAN+rVV10 single point with band energies, 3 runs (cell with vacuum): from 63 s (32 atoms, 25 k-points, bands at 28 k-points) to 4.3 min (64 atoms, 15 k-points, bands at 18 k-points) on 16 vCPUs (AMD EPYC), summing to 6.8 min.", "r²SCAN+rVV10 single point with band energies, 2 runs (8 atoms, bands at 1 k-point): 18 s (75 k-points) and 19 s (5×5×5 k-mesh) on 4 vCPUs (AMD EPYC).", "HSE06 single point (8 atoms, 75 k-points): 27 s on 16 vCPUs (AMD EPYC).", "HSE06 single point, 2 runs (24 atoms, 9 k-points, cell with vacuum): 6.0 to 16 min each on 16 vCPUs (AMD EPYC).", "HSE06 single point (48 atoms, 6 k-points, cell with vacuum): 4.1 h on 32 vCPUs (AMD EPYC).", "Together these used 145 vCPU-hours.", "These runs were for 3 cuts of its faces together."]}}